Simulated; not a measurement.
{"formula": "V2PdPt", "space_group": "Cmmm", "property": "relaxed structure and formation energy", "method": {"name": "r²SCAN", "program": "dft", "known_error": "On magnetic metals in our tests, it missed measured formation enthalpies by 0.08 eV per atom and volumes by 2% on average. Its competing phases and elements may have used any of our builds. Put on one zero, their energies agreed within 0.13 meV per atom in nine of ten, but about one magnetic run in fifty ended in another state."}, "notes": ["A learned potential took the relaxation's first steps, and DFT finished it. No distortion of lower symmetry was looked for, except any that an order of spins or orbitals brings, so the crystal may be unstable against one.", "The values with spin–orbit coupling rest on a further run, with no atom moved and the spins started along c. All the others leave it out.", "The hull is built from a list of measured and predicted phases of these elements, in the same method. Most of those were relaxed by a learned potential and then loosely by DFT, which in a few left the potential's cell as it was.", "In our tests the cohesive energies of 22 transition metals missed by 0.4 eV per atom on average, and a compound carries its elements' errors in proportion.", "The states at the Fermi level are averaged over about 0.1 eV.", "The formation energy is relative to bcc V, fcc Pd (ferromagnetic in r²SCAN, unlike the real metal; the moments lower that metal by about 10 meV per Pd atom) and fcc Pt.", "Our list of phases has no other structure of this formula, so none was compared.", "r²SCAN can give a metal moments that are too large, or that the real one lacks, and can choose the wrong order."], "structure": {"cell": {"a": 5.425, "b": 7.725, "c": 2.713}, "sites": [["V", "4e", 0.25, 0.25, 0], ["Pd", "2c", 0.5, 0, 0.5], ["Pt", "2d", 0, 0, 0.5]], "relaxed_in": "r²SCAN", "before_relaxation": {"source": "a calculated one from the Alexandria database", "space_group": "Cmmm", "cell": {"a": 5.394, "b": 7.812, "c": 2.709}, "sites": [["V", "4e", 0.25, 0.25, 0], ["Pd", "2c", 0.5, 0, 0.5], ["Pt", "2d", 0, 0, 0.5]]}}, "values": {"formation_energy_eV_per_atom": -0.435, "energy_above_hull_meV_per_atom": 60, "cohesive_energy_eV_per_atom": 5.22, "band_gap_eV": 0.0, "states_at_fermi_level_per_eV_per_atom": 0.91, "unenhanced_sommerfeld_coefficient_mJ_per_K2_per_mol_of_atoms": 2.15, "density_g_per_cm3": 11.78, "volume_Å3_per_atom": 14.21, "magnetic_order": "antiferromagnetic", "kind_of_order_is_decided_in_this_method": true, "net_moment_μB_per_formula_unit": 0.0, "formation_energy_with_spin_orbit_eV_per_atom": -0.435, "band_gap_with_spin_orbit_eV": 0.0, "states_at_fermi_level_with_spin_orbit_per_eV_per_atom": 0.91, "dimensions_of_bonding": 3, "is_polar": false, "nearest_neighbours_Å": {"Pd–Pt": 2.71, "V–V": 2.71}, "neighbours": {"V": "4 V at 2.71 Å, 4 Pd at 2.72 Å and 4 Pt at 2.72 Å [cuboctahedron]", "Pd": "2 Pt at 2.71 Å, 2 Pd at 2.71 Å and 8 V at 2.72 Å [cuboctahedron]", "Pt": "2 Pd at 2.71 Å, 2 Pt at 2.71 Å and 8 V at 2.72 Å [cuboctahedron]"}, "lowest_mixture_of_other_formulas": [{"formula": "VPd2", "space_group": "Immm", "share_of_atoms": 0.375, "formation_energy_eV_per_atom": -0.314, "structure_is_from": "the Materials Project"}, {"formula": "VPt", "space_group": "Pmma", "share_of_atoms": 0.375, "formation_energy_eV_per_atom": -0.678, "structure_is_from": "the Materials Project"}, {"formula": "V3Pt", "space_group": "Pm-3n", "share_of_atoms": 0.25, "formation_energy_eV_per_atom": -0.492, "structure_is_from": "the Materials Project"}], "energy_above_that_mixture_meV_per_atom": 60}, "run_times": {"relaxation_and_ground_state": ["The learned potential PET-OMat, first guess at the structure, which DFT may not use (4 atoms): 9 s on 4 vCPUs (AMD EPYC).", "r²SCAN single point, 13 runs: from 5 s (4 atoms, 768 k-points, light settings) to 22 s (8 atoms, 384 k-points, spin-polarised, light settings) on 4 vCPUs (AMD EPYC), summing to 2.8 min.", "r²SCAN single point, 3 runs (spin-polarised): from 15 s (16 atoms, 216 k-points, light settings) to 32 s (8 atoms, 1,944 k-points) on 16 vCPUs (AMD EPYC), summing to 77 s.", "r²SCAN relaxation, 2 runs (4 atoms, 704 k-points): 13 s (5 steps) and 13 s (6 steps) on 4 vCPUs (AMD EPYC).", "r²SCAN relaxation, 5 runs: from 13 s (4 atoms, 704 k-points, spin-polarised, 6 steps) to 40 s (4 atoms, 3,888 k-points, spin-polarised, 4 steps) on 16 vCPUs (AMD EPYC), summing to 1.7 min.", "r²SCAN single point with band energies (8 atoms, 1,944 k-points, bands at 280 k-points, spin-polarised): 45 s on 16 vCPUs (AMD EPYC).", "r²SCAN single point with density of states (8 atoms, 6×6×6 k-mesh, 12×12×12 k-mesh for the density of states, spin-polarised): 12 s on 16 vCPUs (AMD EPYC).", "r²SCAN+SOC single point with density of states (8 atoms, 6×6×6 k-mesh, 12×12×12 k-mesh for the density of states): 43 s on 16 vCPUs (AMD EPYC).", "Together these used 87 vCPU-minutes."]}}